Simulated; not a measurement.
{"material": "TiFe₂ on 4H-SiC(0001)", "family": "contacts to silicon carbide", "design": {"semiconductor": "4H-SiC", "face": "(0001)", "contact": "TiFe2"}, "name": "TiFe₂ on 4H-SiC(0001)", "semiconductor": "4H-SiC", "semiconductor_face": "(0001)", "contact": "TiFe2", "contact_structure": "relaxed from COD 1539904", "contact_space_group": "P6_3/mmc", "spin": "collinear, started from parallel moments", "terminating_element": null, "segregated_element": null, "method": "Periodic cells of alternating semiconductor and contact, each with two interfaces and its own orientation of the contact, which takes the strain. The learned potential PET-MAD chose each cell's endings and arrangement. Our DFT code then relaxed all but the semiconductor's middle in r²SCAN (PAW, 480 eV). A barrier joins r²SCAN's Fermi level to the bulk's HSE06 band edges through the electrostatic potential in that middle, with spin–orbit coupling in the valence edge. It is the named face's, and the interface energy is the mean of that face's and the opposite one's. The interface energy is against the bulk semiconductor and the strained contact, whose strain energy is r²SCAN's, at the chemical potentials given, which are in the middle of any range that is left free, and against the pure element for any added atoms. What any stress in that crystal adds to their difference is taken out. The comparison with measurements doesn't test that strain energy. The interface energy with no reservoir has each cell at the potentials that favour it least, of those that the two crystals allow. A relaxation has settled once its forces are under 0.12 eV/Å and the next step promises under 0.03 eV, or once they are under 0.35 eV/Å and two steps have gained under 0.03 eV.", "check_against_measurements": {"summary": "This method failed its comparison with measurements on such contacts. Against 8 published barriers of cleanly laid or reacted contacts on bare 6H-SiC, it was 0.39 eV off (root mean square), and 0.18 eV too high on average. Seven more, on oxygen-covered 3C-SiC, were 0.71 eV too low. Over all 15, the difference between two contacts was 0.51 eV off, which is worse than the 0.41 eV of predicting none, and had the right sign in only 12 of 23 pairs that differ by 0.2 eV or more. Most compounds, and interface energies, are unchecked. The calculated gaps are 0.11 to 0.14 eV under the measured ones in Hara's thesis (Kyoto University). So these values are this method's, and aren't known to be a real contact's.", "properties": {}}, "notes": ["on this polar face the barrier is rough, as the potential's slope in the semiconductor's middle is followed in a straight line to the face", "every interface is clean and at 0 K; the search lets the outer 3 to 4 Å of each crystal mix, which for a reactive metal can take up most or all of the contact, as that may be only 11 Å thick", "the search is short and can miss the lowest arrangement, and the barriers have no image lowering or band bending", "the k-mesh is shifted to leave out the zone's centre, so states at a band's very edge aren't sampled; a negative barrier means that the Fermi level lies in the band, and its size is rough", "VASP supplied the band edges' small steps from the k-mesh to the true extrema, and the spin–orbit shift", "the search could add or remove outer atoms, so the element that meets the contact needn't be the one that usually ends this face"], "electron_barrier_eV": 1.27, "hole_barrier_eV": 1.86, "hse06_band_gap_eV": 3.14, "interface_energy_J_per_m2": 1.65, "interface_energy_with_no_reservoir_J_per_m2": 2.02, "values_are": "means over the cells", "cells_without_a_result": 0, "barrier_standard_error_eV": 0.19, "barrier_standard_error_is": "from the 0.27 eV by which such a contact's cells usually scatter", "chemical_potentials_against_the_elements_eV": {"Si": -0.36, "C": -0.36, "Ti": -0.33, "Fe": -0.16}, "cells": [{"contact_face": "(0001)", "contact_strains_percent": [-3.0, -3.0], "area_angstrom2": 57.4, "formula": "C56Fe39Si62Ti24", "electron_barrier_eV": 1.34, "hole_barrier_eV": 1.8, "interface_energy_J_per_m2": 1.57, "rough_electron_barrier_at_the_opposite_face_eV": 1.52, "k_mesh": [4, 4, 1], "largest_force_eV_per_angstrom": 0.151, "relaxation_settled": true, "thickest_mixed_layer_angstrom": 0.0, "contact_atoms": 63, "contact_atoms_over_3.6_angstrom_from_the_semiconductors": 45, "structure_from_the_learned_potential": {"lattice_angstrom": [[-1.538, 7.991, 0.0], [-6.152, -5.327, 0.0], [2.43, 1.388, 35.456]], "species": ["Fe", "Fe", "Fe", "Fe", "Fe", "Fe", "Fe", "Fe", "Fe", "Ti", "Ti", "Ti", "Fe", "Ti", "Fe", "Fe", "Ti", "Ti", "Si", "Si", "Si", "Si", "Si", "Si", "C", "C", "C", "C", "C", "C", "C", "Si", "Si", "Si", "Si", "Si", "Si", "Si", "C", "C", "C", "C", "C", "C", "C", "Si", "Si", "Si", "Si", "Si", "Si", "Si", "C", "C", "C", "C", "C", "C", "C", "Si", "Si", "Si", "Si", "Si", "Si", "Si", "C", "C", "C", "C", "C", "C", "C", "Si", "Si", "Si", "Si", "Si", "Si", "Si", "C", "C", "C", "C", "C", "C", "C", "Si", "Si", "Si", "Si", "Si", "Si", "Si", "C", "C", "C", "C", "C", "C", "C", "Si", "Si", "Si", "Si", "Si", "Si", "Si", "C", "C", "C", "C", "C", "C", "C", "Si", "Si", "Si", "Si", "Si", "Si", "Si", "C", "C", "C", "C", "C", "C", "C", "Si", "Si", "Si", "Si", "Si", "Si", "Si", "Fe", "Ti", "Ti", "Ti", "Fe", "Fe", "Ti", "Ti", "Ti", "Fe", "Fe", "Fe", "Fe", "Fe", "Fe", "Fe", "Fe", "Fe", "Ti", "Ti", "Ti", "Fe", "Fe", "Fe", "Ti", "Ti", "Ti", "Fe", "Fe", "Fe", "Fe", "Fe", "Fe", "Fe", "Fe", "Fe", "Ti", "Ti", "Ti", "Fe", "Fe", "Fe", "Ti", "Ti", "Ti"], "cartesian_positions_angstrom": [[-2.915, 0.449, -13.448], [-2.187, 2.614, -13.424], [-0.642, 0.848, -13.394], [-6.803, 1.703, -13.385], [-3.807, 4.373, -13.389], [-1.402, 4.818, -13.337], [-5.233, -0.023, -13.305], [-3.692, -1.833, -13.288], [-6.007, 3.97, -13.245], [-3.03, 6.523, -12.194], [-4.572, 2.19, -12.027], [-5.744, -2.236, -11.912], [-2.626, 3.86, -11.391], [-1.73, 1.401, -11.334], [-7.177, 2.942, -11.272], [-3.625, -0.287, -11.256], [-6.671, 0.343, -11.224], [-4.71, 4.68, -10.336], [-1.596, -0.731, -9.861], [-3.455, 2.034, -9.732], [-4.921, -1.074, -9.663], [-5.843, 2.218, -9.656], [-1.298, 3.829, -9.659], [-5.877, -3.5, -9.62], [-1.54, -0.874, -7.953], [-4.615, 4.46, -7.956], [-3.11, 1.794, -7.871], [-1.517, 4.367, -7.852], [-6.134, 1.804, -7.849], [-4.654, -0.9, -7.817], [-6.121, -3.566, -7.773], [-1.532, 6.202, -7.33], [-3.076, -1.795, -7.303], [-1.548, 0.894, -7.274], [-3.119, 3.581, -7.262], [-4.623, 0.881, -7.225], [-6.095, 3.582, -7.203], [-6.151, -1.799, -7.143], [-1.546, 0.887, -5.371], [-3.083, 3.556, -5.357], [-6.151, -1.778, -5.294], [-1.538, 6.214, -5.403], [-3.071, -1.774, -5.379], [-4.614, 0.884, -5.344], [-6.139, 3.555, -5.324], [-6.154, -3.562, -4.714], [-1.547, 4.445, -4.725], [-4.602, -0.89, -4.716], [-6.154, 1.773, -4.729], [-1.538, -0.891, -4.744], [-3.078, 1.78, -4.727], [-4.608, 4.447, -4.72], [-6.152, -3.552, -2.836], [-1.538, 4.44, -2.836], [-4.614, -0.888, -2.836], [-6.152, 1.776, -2.836], [-1.538, -0.888, -2.836], [-3.076, 1.776, -2.836], [-4.614, 4.44, -2.836], [-4.614, -2.664, -2.205], [-6.152, 0.0, -2.205], [-3.076, 0.0, -2.205], [-4.614, 2.664, -2.205], [0.0, 0.0, -2.205], [-1.538, 2.664, -2.205], [-3.076, 5.327, -2.205], [-4.614, -2.664, -0.312], [-6.152, 0.0, -0.312], [-3.076, 0.0, -0.312], [-4.614, 2.664, -0.312], [0.0, 0.0, -0.312], [-1.538, 2.664, -0.312], [-3.076, 5.327, -0.312], [-6.152, -3.552, 0.312], [-1.538, 4.44, 0.312], [-4.614, -0.888, 0.312], [-6.152, 1.776, 0.312], [-1.538, -0.888, 0.312], [-3.076, 1.776, 0.312], [-4.614, 4.44, 0.312], [-6.152, -3.552, 2.199], [-1.538, 4.44, 2.199], [-4.614, -0.888, 2.199], [-6.152, 1.776, 2.199], [-1.538, -0.888, 2.199], [-3.076, 1.776, 2.199], [-4.614, 4.44, 2.199], [-1.538, 0.888, 2.83], [-3.076, 3.552, 2.83], [-6.152, -1.776, 2.83], [-1.538, 6.215, 2.83], [-3.076, -1.776, 2.83], [-4.614, 0.888, 2.83], [-6.152, 3.552, 2.83], [-1.537, 0.889, 4.725], [-3.081, 3.563, 4.735], [-6.161, -1.772, 4.722], [-1.53, 6.224, 4.722], [-3.081, -1.784, 4.735], [-4.61, 0.879, 4.722], [-6.139, 3.552, 4.735], [-6.143, -3.548, 5.335], [-1.544, 4.458, 5.35], [-4.625, -0.902, 5.35], [-6.132, 1.773, 5.349], [-1.539, -0.895, 5.335], [-3.081, 1.782, 5.334], [-4.613, 4.441, 5.392], [-6.142, -3.548, 7.213], [-1.54, -0.894, 7.214], [-3.081, 1.784, 7.213], [-4.637, -0.91, 7.247], [-1.548, 4.476, 7.247], [-6.117, 1.77, 7.246], [-4.614, 4.44, 7.332], [-7.677, 2.657, 7.788], [-3.089, -0.004, 7.789], [-1.535, 2.682, 7.788], [-6.152, 0.003, 7.878], [-4.637, -2.676, 7.943], [-4.588, 2.652, 7.944], [-3.077, 5.358, 7.944], [-3.11, -0.013, 9.627], [-7.659, 2.644, 9.627], [-1.534, 2.704, 9.627], [-6.152, 0.003, 9.807], [-4.675, -2.691, 9.901], [-4.56, 2.63, 9.902], [-3.072, 5.395, 9.902], [-2.875, 1.682, 10.363], [-6.336, -3.677, 10.363], [-1.556, -0.664, 10.364], [-4.591, -0.847, 10.422], [-6.197, 1.778, 10.422], [-1.515, 4.402, 10.423], [-4.614, 4.443, 10.565], [-6.155, 0.003, 12.118], [-4.313, 2.16, 12.31], [-5.204, -2.669, 12.31], [-2.785, 5.844, 12.312], [-1.539, 0.892, 12.406], [-4.611, 4.442, 12.841], [-3.581, -0.627, 13.108], [-6.891, 2.547, 13.106], [-1.83, 3.417, 13.108], [-1.301, 5.741, 14.406], [-5.149, 0.927, 14.408], [-5.853, -1.32, 14.409], [-0.48, 1.784, 14.46], [-2.84, 1.364, 14.463], [-1.292, -0.467, 14.463], [-4.408, -3.082, 14.658], [-3.554, 5.369, 14.66], [-4.346, 3.065, 14.662], [-3.596, -0.844, 15.903], [-6.688, 2.643, 15.896], [-2.016, 3.549, 15.898], [-6.151, 0.005, 16.357], [-1.539, 0.892, 16.384], [-4.61, 4.452, 16.511], [-5.647, -2.652, 16.89], [-2.554, 6.226, 16.901], [-4.101, 1.775, 16.902], [-4.824, -0.446, 18.281], [-0.22, 0.437, 18.289], [-3.274, 3.982, 18.33], [-2.604, -0.028, 18.298], [-5.682, 3.516, 18.325], [-1.062, 4.42, 18.281], [-3.341, -2.143, 18.334], [-6.419, 1.383, 18.27], [-1.803, 2.274, 18.292], [-5.631, -2.637, 19.678], [-2.58, 6.226, 19.724], [-4.086, 1.757, 19.722], [-6.175, 0.022, 20.162], [-1.533, 0.878, 20.198], [-4.585, 4.454, 20.216], [-3.581, -0.869, 20.752], [-6.653, 2.67, 20.602], [-2.065, 3.547, 20.668]]}, "structure_relaxed_in_r2scan": {"lattice_angstrom": [[-1.538, 7.991, 0.0], [-6.152, -5.327, 0.0], [2.416, 1.378, 36.243]], "species": ["Fe", "Fe", "Fe", "Fe", "Fe", "Fe", "Fe", "Fe", "Fe", "Ti", "Ti", "Ti", "Fe", "Ti", "Fe", "Fe", "Ti", "Ti", "Si", "Si", "Si", "Si", "Si", "Si", "C", "C", "C", "C", "C", "C", "C", "Si", "Si", "Si", "Si", "Si", "Si", "Si", "C", "C", "C", "C", "C", "C", "C", "Si", "Si", "Si", "Si", "Si", "Si", "Si", "C", "C", "C", "C", "C", "C", "C", "Si", "Si", "Si", "Si", "Si", "Si", "Si", "C", "C", "C", "C", "C", "C", "C", "Si", "Si", "Si", "Si", "Si", "Si", "Si", "C", "C", "C", "C", "C", "C", "C", "Si", "Si", "Si", "Si", "Si", "Si", "Si", "C", "C", "C", "C", "C", "C", "C", "Si", "Si", "Si", "Si", "Si", "Si", "Si", "C", "C", "C", "C", "C", "C", "C", "Si", "Si", "Si", "Si", "Si", "Si", "Si", "C", "C", "C", "C", "C", "C", "C", "Si", "Si", "Si", "Si", "Si", "Si", "Si", "Fe", "Ti", "Ti", "Ti", "Fe", "Fe", "Ti", "Ti", "Ti", "Fe", "Fe", "Fe", "Fe", "Fe", "Fe", "Fe", "Fe", "Fe", "Ti", "Ti", "Ti", "Fe", "Fe", "Fe", "Ti", "Ti", "Ti", "Fe", "Fe", "Fe", "Fe", "Fe", "Fe", "Fe", "Fe", "Fe", "Ti", "Ti", "Ti", "Fe", "Fe", "Fe", "Ti", "Ti", "Ti"], "cartesian_positions_angstrom": [[-2.933, 0.427, -13.561], [-2.145, 2.634, -13.577], [-0.613, 0.851, -13.548], [-6.79, 1.725, -13.539], [-3.737, 4.365, -13.54], [-1.385, 4.825, -13.56], [-5.226, -0.025, -13.521], [-3.71, -1.827, -13.515], [-6.02, 3.955, -13.387], [-3.033, 6.535, -12.259], [-4.528, 2.176, -12.035], [-5.761, -2.222, -11.919], [-2.663, 3.97, -11.433], [-1.746, 1.395, -11.416], [-7.141, 2.913, -11.27], [-3.646, -0.299, -11.304], [-6.65, 0.345, -11.359], [-4.786, 4.627, -10.322], [-1.525, -0.711, -9.865], [-3.373, 2.046, -9.702], [-4.991, -1.018, -9.669], [-5.823, 2.051, -9.656], [-1.309, 3.923, -9.673], [-5.975, -3.513, -9.636], [-1.531, -0.871, -7.962], [-4.623, 4.454, -7.954], [-3.108, 1.794, -7.847], [-1.522, 4.37, -7.846], [-6.122, 1.801, -7.828], [-4.656, -0.894, -7.828], [-6.129, -3.559, -7.78], [-1.53, 6.206, -7.322], [-3.076, -1.795, -7.32], [-1.545, 0.893, -7.265], [-3.122, 3.578, -7.25], [-4.62, 0.884, -7.208], [-6.104, 3.579, -7.213], [-6.153, -1.796, -7.146], [-1.545, 0.887, -5.36], [-3.085, 3.558, -5.346], [-6.153, -1.78, -5.294], [-1.537, 6.212, -5.393], [-3.07, -1.769, -5.382], [-4.614, 0.88, -5.329], [-6.142, 3.556, -5.326], [-6.151, -3.562, -4.715], [-1.548, 4.444, -4.724], [-4.603, -0.894, -4.718], [-6.154, 1.776, -4.73], [-1.538, -0.891, -4.744], [-3.078, 1.78, -4.726], [-4.611, 4.451, -4.723], [-6.152, -3.552, -2.836], [-1.538, 4.44, -2.836], [-4.614, -0.888, -2.836], [-6.152, 1.776, -2.836], [-1.538, -0.888, -2.836], [-3.076, 1.776, -2.836], [-4.614, 4.44, -2.836], [-4.614, -2.664, -2.205], [-6.152, 0.0, -2.205], [-3.076, 0.0, -2.205], [-4.614, 2.664, -2.205], [0.0, 0.0, -2.205], [-1.538, 2.664, -2.205], [-3.076, 5.327, -2.205], [-4.614, -2.664, -0.312], [-6.152, 0.0, -0.312], [-3.076, 0.0, -0.312], [-4.614, 2.664, -0.312], [0.0, 0.0, -0.312], [-1.538, 2.664, -0.312], [-3.076, 5.327, -0.312], [-6.152, -3.552, 0.312], [-1.538, 4.44, 0.312], [-4.614, -0.888, 0.312], [-6.152, 1.776, 0.312], [-1.538, -0.888, 0.312], [-3.076, 1.776, 0.312], [-4.614, 4.44, 0.312], [-6.152, -3.552, 2.199], [-1.538, 4.44, 2.199], [-4.614, -0.888, 2.199], [-6.152, 1.776, 2.199], [-1.538, -0.888, 2.199], [-3.076, 1.776, 2.199], [-4.614, 4.44, 2.199], [-1.538, 0.888, 2.83], [-3.076, 3.552, 2.83], [-6.152, -1.776, 2.83], [-1.538, 6.215, 2.83], [-3.076, -1.776, 2.83], [-4.614, 0.888, 2.83], [-6.152, 3.552, 2.83], [-1.538, 0.889, 4.726], [-3.082, 3.559, 4.734], [-6.162, -1.776, 4.719], [-1.532, 6.223, 4.72], [-3.076, -1.782, 4.734], [-4.608, 0.878, 4.72], [-6.146, 3.552, 4.734], [-6.146, -3.548, 5.339], [-1.543, 4.454, 5.34], [-4.624, -0.903, 5.34], [-6.134, 1.772, 5.34], [-1.536, -0.894, 5.337], [-3.082, 1.78, 5.337], [-4.616, 4.44, 5.381], [-6.142, -3.552, 7.22], [-1.54, -0.898, 7.218], [-3.084, 1.785, 7.218], [-4.627, -0.909, 7.229], [-1.552, 4.464, 7.229], [-6.122, 1.772, 7.229], [-4.614, 4.442, 7.32], [-7.676, 2.652, 7.806], [-3.088, -0.005, 7.806], [-1.535, 2.679, 7.805], [-6.152, -0.002, 7.86], [-4.632, -2.668, 7.937], [-4.601, 2.653, 7.938], [-3.071, 5.346, 7.938], [-3.107, -0.009, 9.652], [-7.667, 2.642, 9.652], [-1.528, 2.693, 9.65], [-6.151, -0.001, 9.751], [-4.653, -2.674, 9.89], [-4.585, 2.633, 9.893], [-3.062, 5.367, 9.892], [-2.926, 1.714, 10.344], [-6.276, -3.649, 10.346], [-1.56, -0.729, 10.345], [-4.604, -0.836, 10.436], [-6.205, 1.756, 10.434], [-1.495, 4.402, 10.433], [-4.614, 4.441, 10.587], [-6.152, -0.0, 12.358], [-4.309, 2.139, 12.364], [-5.237, -2.658, 12.379], [-2.756, 5.857, 12.367], [-1.538, 0.894, 12.445], [-4.608, 4.443, 12.87], [-3.587, -0.684, 13.261], [-6.841, 2.562, 13.268], [-1.878, 3.454, 13.266], [-1.304, 5.733, 14.66], [-5.157, 0.926, 14.659], [-5.856, -1.321, 14.656], [-0.495, 1.775, 14.67], [-2.833, 1.359, 14.666], [-1.301, -0.46, 14.67], [-4.375, -3.104, 14.802], [-3.586, 5.343, 14.803], [-4.359, 3.1, 14.801], [-3.594, -0.863, 16.215], [-6.691, 2.666, 16.22], [-2.042, 3.543, 16.221], [-6.16, 0.004, 16.694], [-1.546, 0.894, 16.695], [-4.622, 4.445, 16.764], [-5.639, -2.65, 17.201], [-2.571, 6.213, 17.202], [-4.113, 1.784, 17.199], [-4.859, -0.44, 18.708], [-0.255, 0.439, 18.698], [-3.322, 3.992, 18.727], [-2.589, -0.005, 18.698], [-5.663, 3.544, 18.724], [-1.049, 4.435, 18.703], [-3.343, -2.192, 18.728], [-6.423, 1.354, 18.693], [-1.804, 2.245, 18.702], [-5.645, -2.652, 20.195], [-2.576, 6.207, 20.224], [-4.105, 1.785, 20.207], [-6.155, 0.009, 20.689], [-1.554, 0.895, 20.694], [-4.612, 4.458, 20.725], [-3.578, -0.881, 21.25], [-6.684, 2.66, 21.14], [-2.066, 3.564, 21.225]]}}, {"contact_face": "(0001)", "contact_strains_percent": [-4.7, -4.7], "area_angstrom2": 73.7, "formula": "C70Fe68Si71Ti40", "electron_barrier_eV": 1.21, "hole_barrier_eV": 1.93, "interface_energy_J_per_m2": 1.72, "rough_electron_barrier_at_the_opposite_face_eV": 1.5, "k_mesh": [4, 4, 1], "largest_force_eV_per_angstrom": 0.244, "relaxation_settled": true, "thickest_mixed_layer_angstrom": 0.0, "contact_atoms": 108, "contact_atoms_over_3.6_angstrom_from_the_semiconductors": 78, "structure_from_the_learned_potential": {"lattice_angstrom": [[9.227, 0.0, 0.0], [-4.614, 7.991, 0.0], [-3.85, -0.615, 37.829]], "species": ["Fe", "Fe", "Fe", "Fe", "Fe", "Fe", "Fe", "Fe", "Fe", "Fe", "Fe", "Fe", "Ti", "Ti", "Ti", "Ti", "Fe", "Fe", "Ti", "Fe", "Fe", "Ti", "Ti", "Ti", "Si", "Si", "Si", "Si", "Si", "Si", "Si", "Si", "C", "C", "C", "C", "C", "C", "C", "C", "C", "Si", "Si", "Si", "Si", "Si", "Si", "Si", "Si", "Si", "C", "C", "C", "C", "C", "C", "C", "C", "C", "Si", "Si", "Si", "Si", "Si", "Si", "Si", "Si", "Si", "C", "C", "C", "C", "C", "C", "C", "C", "C", "Si", "Si", "Si", "Si", "Si", "Si", "Si", "Si", "Si", "C", "C", "C", "C", "C", "C", "C", "C", "C", "Si", "Si", "Si", "Si", "Si", "Si", "Si", "Si", "Si", "C", "C", "C", "C", "C", "C", "C", "C", "C", "Si", "Si", "Si", "Si", "Si", "Si", "Si", "Si", "Si", "C", "C", "C", "C", "C", "C", "C", "C", "C", "Si", "Si", "Si", "Si", "Si", "Si", "Si", "Si", "Si", "C", "C", "C", "C", "C", "C", "Si", "Si", "Si", "Si", "Si", "Si", "Si", "Si", "C", "C", "C", "Si", "C", "C", "C", "C", "C", "C", "C", "Ti", "Ti", "Ti", "Ti", "Fe", "Fe", "Fe", "Fe", "Ti", "Ti", "Ti", "Ti", "Fe", "Fe", "Fe", "Fe", "Fe", "Fe", "Fe", "Fe", "Fe", "Fe", "Fe", "Fe", "Ti", "Ti", "Ti", "Ti", "Fe", "Fe", "Fe", "Fe", "Ti", "Ti", "Ti", "Ti", "Fe", "Fe", "Fe", "Fe", "Fe", "Fe", "Fe", "Fe", "Fe", "Fe", "Fe", "Fe", "Ti", "Ti", "Ti", "Ti", "Fe", "Fe", "Fe", "Fe", "Ti", "Ti", "Ti", "Ti", "Fe", "Fe", "Fe", "Fe", "Fe", "Fe", "Fe", "Fe", "Fe", "Fe", "Fe", "Fe", "Ti", "Ti", "Ti", "Ti", "Fe", "Fe", "Fe", "Fe", "Ti", "Ti", "Ti", "Ti"], "cartesian_positions_angstrom": [[0.001, 3.344, -13.569], [8.044, 1.287, -13.5], [3.429, 1.285, -13.492], [5.799, 1.288, -13.493], [1.181, 1.289, -13.499], [-1.161, 5.259, -13.48], [1.165, 5.256, -13.484], [2.34, 7.302, -13.469], [-2.337, 7.302, -13.463], [4.614, 3.304, -13.285], [3.486, 5.264, -13.276], [5.744, 5.263, -13.272], [0.003, 7.271, -12.406], [4.613, 7.18, -11.994], [2.402, 3.294, -11.992], [6.826, 3.294, -11.994], [-0.006, 2.038, -11.703], [4.614, 1.689, -11.369], [0.002, 4.594, -11.318], [-2.114, 6.037, -11.304], [2.117, 6.034, -11.309], [6.942, 0.585, -11.252], [2.285, 0.585, -11.254], [4.615, 4.584, -10.318], [-0.01, 7.125, -9.971], [0.001, 1.114, -9.751], [-2.021, 4.442, -9.692], [2.029, 4.445, -9.691], [5.936, 2.349, -9.672], [3.287, 2.345, -9.673], [3.371, 6.847, -9.621], [-3.372, 6.85, -9.619], [-0.002, 7.118, -7.991], [-0.0, 1.701, -7.931], [6.147, 1.824, -7.866], [3.08, 1.825, -7.865], [1.554, 4.431, -7.87], [-1.555, 4.431, -7.87], [4.614, 4.459, -7.837], [3.08, 7.078, -7.792], [-3.082, 7.078, -7.79], [0.0, 3.512, -7.344], [4.613, 0.9, -7.292], [7.674, 0.883, -7.258], [1.553, 0.883, -7.256], [1.518, 6.213, -7.267], [-1.519, 6.212, -7.266], [6.114, 3.591, -7.193], [3.114, 3.591, -7.192], [4.613, 6.174, -7.166], [1.524, 6.215, -5.368], [4.614, 0.883, -5.383], [3.075, 3.556, -5.317], [4.614, 6.216, -5.298], [7.683, 0.891, -5.361], [6.153, 3.556, -5.318], [-1.524, 6.215, -5.368], [1.545, 0.891, -5.36], [0.001, 3.537, -5.407], [3.068, 7.105, -4.723], [6.15, 1.775, -4.726], [4.614, 4.441, -4.7], [-3.069, 7.105, -4.723], [-0.0, 1.775, -4.737], [-1.526, 4.434, -4.734], [-0.0, 7.105, -4.728], [3.078, 1.775, -4.725], [1.526, 4.435, -4.734], [3.076, 7.103, -2.836], [6.152, 1.776, -2.836], [4.614, 4.44, -2.836], [-3.076, 7.103, -2.836], [0.0, 1.776, -2.836], [-1.538, 4.44, -2.836], [0.0, 7.103, -2.836], [3.076, 1.776, -2.836], [1.538, 4.44, -2.836], [0.0, 0.0, -2.205], [7.69, 2.664, -2.205], [6.152, 5.327, -2.205], [-1.538, 7.991, -2.205], [1.538, 2.664, -2.205], [0.0, 5.327, -2.205], [1.538, 7.991, -2.205], [4.614, 2.664, -2.205], [3.076, 5.327, -2.205], [0.0, 0.0, -0.312], [7.69, 2.664, -0.312], [6.152, 5.327, -0.312], [-1.538, 7.991, -0.312], [1.538, 2.664, -0.312], [0.0, 5.327, -0.312], [1.538, 7.991, -0.312], [4.614, 2.664, -0.312], [3.076, 5.327, -0.312], [3.076, 7.103, 0.312], [6.152, 1.776, 0.312], [4.614, 4.44, 0.312], [-3.076, 7.103, 0.312], [0.0, 1.776, 0.312], [-1.538, 4.44, 0.312], [0.0, 7.103, 0.312], [3.076, 1.776, 0.312], [1.538, 4.44, 0.312], [3.076, 7.103, 2.199], [6.152, 1.776, 2.199], [4.614, 4.44, 2.199], [-3.076, 7.103, 2.199], [0.0, 1.776, 2.199], [-1.538, 4.44, 2.199], [0.0, 7.103, 2.199], [3.076, 1.776, 2.199], [1.538, 4.44, 2.199], [1.538, 6.215, 2.83], [4.614, 0.888, 2.83], [3.076, 3.552, 2.83], [4.614, 6.215, 2.83], [7.69, 0.888, 2.83], [6.152, 3.552, 2.83], [-1.538, 6.215, 2.83], [1.538, 0.888, 2.83], [0.0, 3.552, 2.83], [1.522, 6.226, 4.728], [4.594, 0.876, 4.781], [3.076, 3.533, 4.728], [4.632, 6.227, 4.728], [7.69, 0.892, 4.691], [6.154, 3.552, 4.691], [-1.538, 6.242, 4.781], [1.559, 0.877, 4.781], [-0.001, 3.552, 4.691], [3.076, 7.113, 5.299], [6.149, 1.775, 5.305], [4.621, 4.436, 5.299], [-3.078, 7.104, 5.453], [0.003, 1.776, 5.305], [-1.537, 4.444, 5.304], [0.002, 7.104, 5.452], [3.076, 1.778, 5.451], [1.532, 4.437, 5.299], [-1.537, 4.452, 7.149], [0.01, 1.772, 7.152], [6.143, 1.772, 7.152], [3.076, 7.111, 7.142], [4.619, 4.437, 7.144], [1.534, 4.438, 7.144], [7.69, 2.664, 7.714], [3.077, 5.33, 7.722], [6.149, 5.203, 7.885], [6.261, 0.06, 7.885], [4.72, 2.728, 7.887], [0.003, 5.204, 7.885], [1.432, 2.729, 7.887], [9.119, 0.061, 7.887], [3.076, 1.802, 7.519], [-3.099, 7.089, 7.515], [0.023, 7.09, 7.516], [-1.539, 7.99, 8.251], [3.086, 5.332, 9.532], [0.037, 4.467, 9.654], [0.812, 3.128, 9.656], [8.464, 0.398, 9.655], [6.115, 4.467, 9.653], [6.914, 0.397, 9.654], [5.34, 3.127, 9.656], [7.691, 2.661, 10.227], [3.076, 2.786, 10.312], [5.28, 6.604, 10.307], [0.874, 6.601, 10.308], [0.658, 1.399, 10.79], [-1.538, 5.204, 10.786], [5.493, 1.398, 10.791], [3.074, 5.325, 11.191], [-1.535, 7.992, 11.272], [0.798, 4.013, 11.558], [3.077, 7.956, 11.556], [5.353, 4.015, 11.557], [-0.369, 6.039, 12.756], [-3.815, 7.956, 12.758], [1.968, 1.994, 12.758], [-2.711, 6.04, 12.759], [4.18, 1.996, 12.756], [0.739, 7.955, 12.757], [-0.418, 2.02, 12.807], [6.568, 2.019, 12.803], [-1.538, 3.96, 12.806], [1.862, 6.031, 12.955], [4.286, 6.029, 12.954], [3.075, 3.93, 12.957], [-1.538, 7.994, 14.159], [0.754, 3.989, 14.293], [3.077, 8.011, 14.292], [5.397, 3.99, 14.292], [0.773, 1.332, 14.725], [-1.538, 5.336, 14.724], [5.377, 1.331, 14.72], [3.075, 5.33, 14.836], [-3.825, 6.674, 15.268], [-1.538, 2.668, 15.268], [0.747, 6.673, 15.268], [3.074, 2.643, 15.268], [1.96, 0.646, 16.664], [-0.352, 4.644, 16.673], [6.569, 0.649, 16.664], [4.272, 4.639, 16.712], [-1.54, 6.71, 16.665], [0.767, 2.708, 16.674], [3.074, 6.715, 16.712], [5.382, 2.709, 16.665], [4.183, 0.641, 16.659], [1.872, 4.635, 16.714], [8.804, 0.646, 16.672], [6.498, 4.641, 16.673], [-3.841, 6.664, 18.097], [-1.535, 2.668, 18.094], [0.764, 6.661, 18.098], [3.072, 2.663, 18.098], [0.768, 1.339, 18.599], [-1.536, 5.331, 18.6], [5.379, 1.335, 18.582], [3.069, 5.329, 18.627], [-1.541, 7.994, 19.101], [0.765, 3.999, 19.135], [3.073, 7.995, 19.107], [5.381, 3.999, 19.106], [4.257, 6.019, 20.534], [6.578, 2.028, 20.503], [-0.344, 6.016, 20.533], [1.956, 2.032, 20.529], [-3.847, 7.961, 20.522], [-1.533, 3.955, 20.534], [0.766, 7.943, 20.503], [3.065, 3.953, 20.544], [-2.724, 6.02, 20.525], [-0.426, 2.034, 20.531], [1.872, 6.019, 20.545], [4.18, 2.03, 20.505], [-1.521, 8.006, 21.927], [0.766, 4.004, 22.014], [3.054, 8.007, 21.93], [5.382, 3.987, 21.921], [0.766, 1.367, 22.46], [-1.504, 5.32, 22.466], [5.38, 1.335, 22.391], [3.036, 5.321, 22.473], [-3.847, 6.661, 22.824], [-1.515, 2.682, 22.988], [0.766, 6.652, 23.004], [3.048, 2.682, 22.988]]}, "structure_relaxed_in_r2scan": {"lattice_angstrom": [[9.227, 0.0, 0.0], [-4.614, 7.991, 0.0], [-3.865, -0.659, 38.687]], "species": ["Fe", "Fe", "Fe", "Fe", "Fe", "Fe", "Fe", "Fe", "Fe", "Fe", "Fe", "Fe", "Ti", "Ti", "Ti", "Ti", "Fe", "Fe", "Ti", "Fe", "Fe", "Ti", "Ti", "Ti", "Si", "Si", "Si", "Si", "Si", "Si", "Si", "Si", "C", "C", "C", "C", "C", "C", "C", "C", "C", "Si", "Si", "Si", "Si", "Si", "Si", "Si", "Si", "Si", "C", "C", "C", "C", "C", "C", "C", "C", "C", "Si", "Si", "Si", "Si", "Si", "Si", "Si", "Si", "Si", "C", "C", "C", "C", "C", "C", "C", "C", "C", "Si", "Si", "Si", "Si", "Si", "Si", "Si", "Si", "Si", "C", "C", "C", "C", "C", "C", "C", "C", "C", "Si", "Si", "Si", "Si", "Si", "Si", "Si", "Si", "Si", "C", "C", "C", "C", "C", "C", "C", "C", "C", "Si", "Si", "Si", "Si", "Si", "Si", "Si", "Si", "Si", "C", "C", "C", "C", "C", "C", "C", "C", "C", "Si", "Si", "Si", "Si", "Si", "Si", "Si", "Si", "Si", "C", "C", "C", "C", "C", "C", "Si", "Si", "Si", "Si", "Si", "Si", "Si", "Si", "C", "C", "C", "Si", "C", "C", "C", "C", "C", "C", "C", "Ti", "Ti", "Ti", "Ti", "Fe", "Fe", "Fe", "Fe", "Ti", "Ti", "Ti", "Ti", "Fe", "Fe", "Fe", "Fe", "Fe", "Fe", "Fe", "Fe", "Fe", "Fe", "Fe", "Fe", "Ti", "Ti", "Ti", "Ti", "Fe", "Fe", "Fe", "Fe", "Ti", "Ti", "Ti", "Ti", "Fe", "Fe", "Fe", "Fe", "Fe", "Fe", "Fe", "Fe", "Fe", "Fe", "Fe", "Fe", "Ti", "Ti", "Ti", "Ti", "Fe", "Fe", "Fe", "Fe", "Ti", "Ti", "Ti", "Ti", "Fe", "Fe", "Fe", "Fe", "Fe", "Fe", "Fe", "Fe", "Fe", "Fe", "Fe", "Fe", "Ti", "Ti", "Ti", "Ti", "Fe", "Fe", "Fe", "Fe", "Ti", "Ti", "Ti", "Ti"], "cartesian_positions_angstrom": [[0.001, 3.336, -13.669], [8.076, 1.333, -13.634], [3.448, 1.337, -13.627], [5.781, 1.335, -13.638], [1.151, 1.33, -13.636], [-1.171, 5.318, -13.661], [1.174, 5.317, -13.658], [2.335, 7.318, -13.634], [-2.334, 7.32, -13.632], [4.614, 3.324, -13.485], [3.469, 5.31, -13.491], [5.759, 5.312, -13.49], [-0.001, 7.335, -12.459], [4.613, 7.205, -12.118], [2.384, 3.334, -12.059], [6.837, 3.336, -12.052], [-0.0, 2.255, -11.551], [4.612, 1.734, -11.376], [-0.001, 4.798, -11.466], [-2.166, 6.04, -11.334], [2.167, 6.039, -11.334], [6.936, 0.589, -11.367], [2.289, 0.59, -11.361], [4.615, 4.59, -10.325], [0.005, 7.155, -9.967], [-0.003, 1.046, -9.723], [-1.917, 4.401, -9.716], [1.917, 4.401, -9.716], [6.003, 2.318, -9.679], [3.23, 2.326, -9.677], [3.374, 6.902, -9.617], [-3.373, 6.906, -9.617], [-0.0, 7.125, -8.012], [-0.002, 1.693, -7.916], [6.152, 1.828, -7.86], [3.077, 1.827, -7.861], [1.551, 4.432, -7.87], [-1.55, 4.43, -7.871], [4.613, 4.455, -7.859], [3.079, 7.077, -7.782], [-3.078, 7.079, -7.782], [0.001, 3.51, -7.335], [4.615, 0.907, -7.295], [7.672, 0.881, -7.243], [1.555, 0.883, -7.245], [1.517, 6.214, -7.273], [-1.517, 6.212, -7.275], [6.117, 3.592, -7.198], [3.11, 3.591, -7.198], [4.615, 6.172, -7.171], [1.523, 6.213, -5.366], [4.612, 0.881, -5.378], [3.078, 3.562, -5.317], [4.613, 6.214, -5.297], [7.683, 0.893, -5.348], [6.153, 3.559, -5.317], [-1.52, 6.216, -5.367], [1.548, 0.89, -5.35], [-0.002, 3.533, -5.4], [3.068, 7.104, -4.725], [6.147, 1.777, -4.727], [4.615, 4.442, -4.701], [-3.069, 7.102, -4.725], [0.002, 1.774, -4.734], [-1.526, 4.437, -4.736], [0.002, 7.104, -4.728], [3.079, 1.78, -4.727], [1.525, 4.434, -4.735], [3.076, 7.103, -2.836], [6.152, 1.776, -2.836], [4.614, 4.44, -2.836], [-3.076, 7.103, -2.836], [0.0, 1.776, -2.836], [-1.538, 4.44, -2.836], [0.0, 7.103, -2.836], [3.076, 1.776, -2.836], [1.538, 4.44, -2.836], [0.0, 0.0, -2.205], [7.69, 2.664, -2.205], [6.152, 5.327, -2.205], [-1.538, 7.991, -2.205], [1.538, 2.664, -2.205], [0.0, 5.327, -2.205], [1.538, 7.991, -2.205], [4.614, 2.664, -2.205], [3.076, 5.327, -2.205], [0.0, 0.0, -0.312], [7.69, 2.664, -0.312], [6.152, 5.327, -0.312], [-1.538, 7.991, -0.312], [1.538, 2.664, -0.312], [0.0, 5.327, -0.312], [1.538, 7.991, -0.312], [4.614, 2.664, -0.312], [3.076, 5.327, -0.312], [3.076, 7.103, 0.312], [6.152, 1.776, 0.312], [4.614, 4.44, 0.312], [-3.076, 7.103, 0.312], [0.0, 1.776, 0.312], [-1.538, 4.44, 0.312], [0.0, 7.103, 0.312], [3.076, 1.776, 0.312], [1.538, 4.44, 0.312], [3.076, 7.103, 2.199], [6.152, 1.776, 2.199], [4.614, 4.44, 2.199], [-3.076, 7.103, 2.199], [0.0, 1.776, 2.199], [-1.538, 4.44, 2.199], [0.0, 7.103, 2.199], [3.076, 1.776, 2.199], [1.538, 4.44, 2.199], [1.538, 6.215, 2.83], [4.614, 0.888, 2.83], [3.076, 3.552, 2.83], [4.614, 6.215, 2.83], [7.69, 0.888, 2.83], [6.152, 3.552, 2.83], [-1.538, 6.215, 2.83], [1.538, 0.888, 2.83], [0.0, 3.552, 2.83], [1.529, 6.225, 4.721], [4.598, 0.873, 4.765], [3.073, 3.538, 4.721], [4.626, 6.219, 4.72], [7.689, 0.892, 4.698], [6.16, 3.551, 4.696], [-1.543, 6.237, 4.765], [1.558, 0.881, 4.765], [0.004, 3.55, 4.702], [3.078, 7.109, 5.303], [6.148, 1.775, 5.315], [4.62, 4.432, 5.298], [-3.084, 7.104, 5.433], [0.005, 1.773, 5.318], [-1.532, 4.445, 5.317], [0.002, 7.097, 5.433], [3.079, 1.78, 5.433], [1.538, 4.442, 5.314], [-1.53, 4.45, 7.166], [0.009, 1.776, 7.168], [6.146, 1.769, 7.164], [3.076, 7.108, 7.147], [4.623, 4.432, 7.137], [1.554, 4.448, 7.167], [7.689, 2.665, 7.793], [3.108, 5.336, 7.757], [6.144, 5.213, 7.875], [6.244, 0.045, 7.875], [4.704, 2.722, 7.872], [0.014, 5.225, 7.88], [1.45, 2.729, 7.881], [9.125, 0.051, 7.878], [3.076, 1.798, 7.47], [-3.1, 7.088, 7.472], [0.013, 7.096, 7.466], [-1.545, 7.99, 8.204], [3.303, 5.42, 9.565], [0.082, 4.496, 9.676], [0.844, 3.165, 9.676], [8.435, 0.362, 9.671], [6.073, 4.467, 9.667], [6.902, 0.346, 9.67], [5.296, 3.148, 9.667], [7.674, 2.664, 10.284], [3.057, 2.824, 10.436], [5.208, 6.567, 10.393], [0.887, 6.58, 10.462], [0.666, 1.38, 10.709], [-1.555, 5.23, 10.706], [5.445, 1.376, 10.704], [3.03, 5.32, 11.231], [-1.568, 7.987, 11.293], [0.807, 4.025, 11.596], [3.059, 7.927, 11.588], [5.306, 4.026, 11.583], [-0.419, 6.013, 12.854], [-3.849, 7.983, 12.85], [1.912, 1.979, 12.856], [-2.71, 6.011, 12.849], [4.192, 1.977, 12.851], [0.724, 7.989, 12.85], [-0.416, 2.001, 12.924], [6.522, 2.004, 12.92], [-1.562, 3.984, 12.923], [1.857, 6.015, 13.121], [4.241, 6.015, 13.108], [3.049, 3.948, 13.115], [-1.559, 7.989, 14.372], [0.734, 3.986, 14.515], [3.053, 8.005, 14.51], [5.37, 3.988, 14.508], [0.761, 1.321, 14.93], [-1.563, 5.342, 14.931], [5.346, 1.324, 14.929], [3.054, 5.326, 15.049], [-3.844, 6.674, 15.474], [-1.561, 2.662, 15.469], [0.723, 6.672, 15.484], [3.052, 2.633, 15.481], [1.917, 0.655, 16.971], [-0.394, 4.649, 16.981], [6.529, 0.662, 16.978], [4.229, 4.648, 17.016], [-1.558, 6.674, 16.97], [0.747, 2.674, 16.982], [3.055, 6.68, 17.014], [5.365, 2.674, 16.979], [4.195, 0.656, 16.972], [1.883, 4.648, 17.017], [8.811, 0.661, 16.978], [6.508, 4.65, 16.977], [-3.861, 6.663, 18.487], [-1.557, 2.665, 18.493], [0.742, 6.66, 18.496], [3.05, 2.658, 18.494], [0.747, 1.333, 19.004], [-1.558, 5.326, 19.0], [5.36, 1.333, 18.999], [3.054, 5.325, 19.02], [-1.558, 7.991, 19.509], [0.747, 3.992, 19.548], [3.057, 7.994, 19.517], [5.363, 3.994, 19.512], [4.222, 6.003, 21.016], [6.532, 2.009, 21.018], [-0.391, 6.001, 21.028], [1.915, 2.007, 21.038], [-3.865, 7.981, 21.015], [-1.556, 3.98, 21.031], [0.748, 7.971, 21.016], [3.051, 3.978, 21.04], [-2.72, 6.003, 21.011], [-0.419, 2.007, 21.038], [1.886, 6.002, 21.032], [4.191, 2.006, 21.02], [-1.547, 7.999, 22.527], [0.75, 3.991, 22.609], [3.046, 8.0, 22.53], [5.363, 3.988, 22.515], [0.749, 1.353, 23.055], [-1.54, 5.322, 23.045], [5.361, 1.324, 23.019], [3.036, 5.324, 23.047], [-3.866, 6.664, 23.428], [-1.55, 2.67, 23.602], [0.748, 6.643, 23.587], [3.05, 2.672, 23.608]]}}], "notes_on_the_results": {"notes": ["the search could add or remove atoms at the chemical potentials given, as if from a reservoir, and the interface energy includes what that gained; had the two crystals been their only source, with pure elements left over, the same cells would give 2.02 J/m², or less if those elements reacted in turn", "the learned potential has this contact's own cell up to 4% from r²SCAN's, so its choice of cells is less sure", "the learned potential has no spin; in r²SCAN the moments were started parallel, and some may have turned over; no other start was tried, though another order may lie lower, and the real crystal may be antiferromagnetic or nonmagnetic"]}, "run_times": ["structure search with the learned potential PET-MAD, 2 runs (181 to 249 atoms): 962 to 1,598 s each on 16 vCPUs (AMD EPYC).", "r²SCAN relaxation in our DFT code, 2 runs (181 to 249 atoms): 1,228 to 3,727 s each on 16 vCPUs (Intel Xeon).", "r²SCAN single point in our DFT code (181 atoms): 5,779 s on 16 vCPUs (Intel Xeon).", "r²SCAN single point in our DFT code (249 atoms): 819 s on 60 vCPUs (Intel Xeon).", "r²SCAN relaxation of the bulk contact, strained and unstrained, in our DFT code, 2 runs (12 atoms): 257 to 275 s each on 4 vCPUs (Intel Xeon)."]}